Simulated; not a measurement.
{"formula": "AgAlTe2", "space_group": "I-42d", "property": "an insulator's quasiparticle gap, as photoemission measures it", "method": {"name": "G₀W₀, starting from the crystal as relaxed in r²SCAN+rVV10", "program": "dft", "settings": {"start": "HSE06"}, "as_run": ["G₀W₀ from HSE06, by the DFT code, on the structure that r²SCAN+rVV10 relaxed in the DFT code, with the screening's full dependence on frequency and without spin–orbit coupling or phonons."], "by_quantity": ["band gap, least direct gap: G₀W₀ from HSE06"], "in_general": "One step of many-body perturbation theory corrects a starting functional's band edges for screened exchange and correlation. Excitons, phonons and spin–orbit coupling, which usually lower absorption edges, are left out. Started from r²SCAN it averaged 0.1 eV above 24 simple solids' measured gaps, and started from HSE06 0.3, scattering by 0.2. From r²SCAN, shallow filled d levels left gaps too narrow, by 1.4 eV in CuCl and 0.5 in ZnO, probably partly because our basis is incomplete. The DFT code calculates the quasiparticle levels. Our own scripts extrapolate them in plane waves and k-points, interpolate the corrections onto the crystal's denser bands, and for heavy atoms may estimate spin–orbit coupling from its effect in r²SCAN."}, "notes": ["G₀W₀ from HSE06, by the DFT code, on the structure that r²SCAN+rVV10 relaxed in the DFT code, with the screening's full dependence on frequency and without spin–orbit coupling or phonons."], "values": {"band_gap_by_G₀W₀_from_HSE06_in_eV": 2.49, "least_direct_gap_by_G₀W₀_from_HSE06_in_eV": 2.49, "excess_of_the_least_direct_gap_over_the_band_gap_by_G₀W₀_from_HSE06_in_eV": 0}, "structure": {"cell": {"a": 6.344, "c": 12.019}, "sites": [["Ag", "4a", 0, 0, 0], ["Al", "4b", 0, 0, 0.5], ["Te", "8d", 0.2706, 0.25, 0.125]], "relaxed_in": "r²SCAN+rVV10", "starting_structure": "a measured one from the Crystallography Open Database"}, "notes_on_the_results": {"notes": ["Band gap by G₀W₀: 2.49 eV, direct, at Γ.", "In HSE06, G₀W₀'s two edge states lie 2.12 eV apart. With bare exact exchange in place of HSE06's exchange and correlation they would lie 7.5 eV apart, so screening takes back 5.0 eV. The quasiparticles' weights Z are 0.79 at the top and 0.81 at the bottom.", "Convergence: 32 k-points, with the screening and the empty bands cut off at 100 eV, give an unconverged 2.43 eV. Extrapolating the mesh, from 16 and 32 points, changes that by −0.02 eV. Extrapolating the basis, by runs with harder PAW files and cutoffs of up to 260 eV on a coarser mesh, from r²SCAN, and by a remainder that is fitted to higher cutoffs in small cells, changes it by +0.08 eV. The numerical error is about ±0.06 eV, mostly from the basis."], "on_the_method": {"caveats": ["The numerical error is about ±0.06 eV, mostly from the basis."], "uncertainty_of_the_calculation": {"band gap": "0.06 eV"}}}, "run_times": {"this_calculation": ["G₀W₀@HSE06 quasiparticle energies with their ground state (8 atoms, 16 k-points, 603 bands, 100 eV screening cutoff): 75 s on 4 vCPUs (AMD EPYC).", "G₀W₀@HSE06 quasiparticle energies with their ground state (8 atoms, 32 k-points, 603 bands, 100 eV screening cutoff): 85 s on 16 vCPUs (Intel Xeon).", "G₀W₀@r²SCAN quasiparticle energies with their ground state, 3 runs (8 atoms, 4 k-points): from 10 s (603 bands, 100 eV screening cutoff) to 39 s (1,226 bands, 165 eV screening cutoff) on 4 vCPUs (AMD EPYC), summing to 68 s.", "G₀W₀@r²SCAN quasiparticle energies with their ground state (8 atoms, 4 k-points, 2,365 bands, 260 eV screening cutoff): 65 s on 16 vCPUs (Intel Xeon).", "r²SCAN+rVV10 single point with band energies (8 atoms, 36 k-points, bands at 5 k-points): 6 s on 4 vCPUs (AMD EPYC).", "r²SCAN single point, 2 runs (8 atoms): 4 s (36 k-points) and 7 s (147 k-points) on 4 vCPUs (AMD EPYC).", "r²SCAN single point with band energies, 3 runs (8 atoms, 36 k-points): from 4 s (bands at 1 k-point) to 15 s (bands at 49 k-points) on 4 vCPUs (AMD EPYC), summing to 25 s.", "r²SCAN+SOC single point with band energies (8 atoms, 36 k-points, with a search for the band edges over many further k-points): 34 s on 16 vCPUs (Intel Xeon).", "Together these used 61 vCPU-minutes."]}}